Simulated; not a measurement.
{"material": "amorphous Ba₀.₆Ga₀.₄O₁.₂ on 4H-SiC", "family": "amorphous insulators on GaN and silicon carbide", "design": {"channel": "4H-SiC", "host": "Ba", "guest": "Ga", "share": 0.4, "nitrogen": 0}, "what": "one cell of amorphous Ba₀.₆Ga₀.₄O₁.₂", "formula": "Ba27Ga18O54", "method": "Quenched from the melt with the learned potential PET-MAD, which also gave the vibrations, and relaxed with its cell in r²SCAN (our DFT code). The gap with vibrations is from one snapshot, so its difference from the gap at rest is noisy. A gap is at Γ. It passes over one filled level for every 20 anions, and up to as many empty ones that are spread over fewer than ten atoms. The optical permittivity is from r²SCAN in VASP.", "check_against_measurements": {"summary": "Barriers for holes were compared with 18 photoemission values from three groups, mostly of simple oxides on GaN. A change of insulator within one group's values was 0.63 eV off, against 1.03 eV for predicting no change, but among the metal oxides alone it was hardly better than predicting no change. Barriers for electrons failed the same check (1.6 eV off, no better than no change), and oxynitrides, the interface's own dipole and the other properties are unchecked.", "properties": {"barrier for holes": {"bar": "missed, with an error in a change of 0.63 eV, where 0.5 was allowed and predicting no change gives 1.03", "least_change_taken_as_resolved": "0.65 eV"}}, "failed": {"barrier for electrons": "an error in a change of 1.63 eV, against a bar of 0.50 and 1.60 for predicting no change"}}, "known_limit": "Against 12 measured cases on GaN and SiC, ten of this method's conduction edges were within about 0.8 eV, as often high as low. MgO's was about 3 eV too low, and that of an oxide of Al and Ti 1.5 eV too high. So a change in the barrier for electrons between insulators was no better than predicting none.", "caveats": ["By our own rule, a cell is partly crystallised if its cations' strongest Bragg peak is over half a perfect crystal's. Glassy ones have 0.15 to 0.4 of it, and some lie between.", "The hybrid's gaps of these glasses can miss those of real films by about 2 eV either way. Silica's is 9.9 eV against a measured 8.9 (Afanas'ev and Stesmans, 2000), and MgO's barriers on GaN are 2.3 eV for holes and 0.1 for electrons, against a measured 1.2 and 2.8 (Supardan and colleagues, 2019)."], "quench_ps": 13.8, "partly_crystallised": false, "density_g_cm3": 5.083, "optical_permittivity_zz": 3.267, "gap_ev": {"r2scan": 2.884, "hse06": 3.824, "dielectric_dependent_pbe0": 5.036, "dielectric_dependent_pbe0_with_vibrations": 4.753}, "cations": {"Ba": {"anions_around": 5.519, "median_bond_angstrom": 2.686}, "Ga": {"anions_around": 4.0, "median_bond_angstrom": 1.86}}, "largest_force_left_ev_angstrom": 0.034, "structure_from_learned_potential": {"lattice_angstrom": [[12.471, 0.0, 0.0], [0.0, 12.471, 0.0], [0.0, 0.0, 12.471]], "sites_fractional": [["Ga", 0.2989, 0.8717, 0.4394], ["Ga", 0.1412, 0.3655, 0.109], ["O", 0.9964, 0.9415, 0.4239], ["Ba", 0.8289, 0.0122, 0.6324], ["Ba", 0.4579, 0.6804, 0.01], ["O", 0.5122, 0.8608, 0.8806], ["Ga", 0.0921, 0.4349, 0.5571], ["Ba", 0.1312, 0.1227, 0.467], ["O", 0.2091, 0.8179, 0.7435], ["O", 0.3464, 0.3894, 0.8128], ["Ba", 0.2219, 0.58, 0.3853], ["O", 0.3928, 0.4458, 0.0251], ["Ga", 0.8404, 0.7565, 0.6989], ["Ba", 0.6486, 0.5859, 0.6311], ["O", 0.7529, 0.4811, 0.7746], ["O", 0.9428, 0.1272, 0.7429], ["O", 0.7963, 0.8012, 0.0895], ["Ga", 0.3286, 0.2258, 0.217], ["O", 0.7272, 0.785, 0.7954], ["O", 0.7298, 0.2577, 0.2862], ["Ba", 0.4172, 0.9356, 0.1991], ["Ba", 0.3383, 0.6659, 0.6858], ["Ga", 0.0021, 0.4368, 0.972], ["O", 0.9201, 0.6321, 0.7309], ["O", 0.2565, 0.9771, 0.5374], ["O", 0.433, 0.1518, 0.6502], ["O", 0.9934, 0.1414, 0.2941], ["O", 0.6569, 0.0606, 0.0969], ["Ba", 0.8532, 0.1859, 0.1175], ["O", 0.6136, 0.214, 0.5015], ["Ga", 0.3498, 0.4705, 0.1659], ["O", 0.2783, 0.7403, 0.4977], ["Ba", 0.0922, 0.2595, 0.7632], ["O", 0.6799, 0.2865, 0.9708], ["Ba", 0.8961, 0.3226, 0.4242], ["Ba", 0.0898, 0.6773, 0.1295], ["Ba", 0.4288, 0.1005, 0.4495], ["Ga", 0.5743, 0.1801, 0.6595], ["O", 0.1574, 0.4036, 0.9584], ["Ba", 0.1295, 0.0586, 0.1721], ["O", 0.0065, 0.8047, 0.9827], ["O", 0.8218, 0.9782, 0.2462], ["Ga", 0.6797, 0.982, 0.216], ["Ba", 0.6831, 0.9715, 0.9193], ["Ba", 0.7849, 0.2648, 0.8017], ["Ba", 0.618, 0.8294, 0.4463], ["O", 0.2737, 0.6176, 0.9083], ["O", 0.7343, 0.4415, 0.4817], ["O", 0.4034, 0.1274, 0.1335], ["O", 0.2127, 0.8949, 0.3128], ["O", 0.5474, 0.6279, 0.8274], ["O", 0.3995, 0.5946, 0.2232], ["O", 0.7839, 0.7428, 0.5637], ["O", 0.2163, 0.2429, 0.1182], ["O", 0.9218, 0.0197, 0.0238], ["O", 0.5988, 0.3274, 0.6785], ["Ba", 0.0972, 0.8161, 0.5797], ["Ba", 0.5634, 0.4255, 0.8707], ["O", 0.216, 0.0995, 0.8459], ["O", 0.2726, 0.1527, 0.3291], ["Ba", 0.0435, 0.9775, 0.8549], ["O", 0.7119, 0.6812, 0.3198], ["O", 0.958, 0.4131, 0.6254], ["O", 0.4058, 0.3506, 0.2387], ["Ga", 0.619, 0.3648, 0.5298], ["Ga", 0.6961, 0.7368, 0.1826], ["Ga", 0.2875, 0.4742, 0.9179], ["O", 0.055, 0.7099, 0.3528], ["Ga", 0.9215, 0.8829, 0.08], ["Ga", 0.6948, 0.1578, 0.3861], ["O", 0.9516, 0.3962, 0.8438], ["O", 0.8206, 0.1071, 0.4498], ["O", 0.666, 0.0952, 0.7315], ["O", 0.9965, 0.3443, 0.0892], ["O", 0.2029, 0.5243, 0.5983], ["O", 0.026, 0.8772, 0.1881], ["O", 0.5062, 0.4556, 0.5022], ["Ba", 0.5773, 0.5179, 0.3], ["Ba", 0.3352, 0.2124, 0.9418], ["O", 0.1996, 0.4781, 0.1807], ["O", 0.6037, 0.8533, 0.2099], ["Ga", 0.5738, 0.7702, 0.7818], ["O", 0.6386, 0.6282, 0.1002], ["Ba", 0.8816, 0.6209, 0.4275], ["O", 0.4337, 0.9047, 0.3933], ["Ba", 0.58, 0.2444, 0.1353], ["Ba", 0.3523, 0.3596, 0.6152], ["Ga", 0.0685, 0.8518, 0.3256], ["Ba", 0.7861, 0.6395, 0.9476], ["O", 0.5292, 0.7704, 0.6411], ["O", 0.0405, 0.4704, 0.4232], ["O", 0.9757, 0.573, 0.0046], ["O", 0.9432, 0.8597, 0.713], ["Ba", 0.3446, 0.9693, 0.7383], ["Ga", 0.8937, 0.4868, 0.7348], ["O", 0.6111, 0.0458, 0.3374], ["Ga", 0.9061, 0.0352, 0.3488], ["Ba", 0.0868, 0.6862, 0.8434], ["O", 0.1524, 0.297, 0.5685]]}, "structure_after_r2scan": {"lattice_angstrom": [[12.409, 0.448, 0.323], [0.448, 12.492, 0.056], [0.323, 0.056, 12.304]], "sites_fractional": [["Ga", 0.3071, 0.8707, 0.4398], ["Ga", 0.1386, 0.3631, 0.119], ["O", 0.9978, 0.9504, 0.4245], ["Ba", 0.8344, 0.0124, 0.6178], ["Ba", 0.4497, 0.6865, 0.0283], ["O", 0.5056, 0.8702, 0.8999], ["Ga", 0.0877, 0.425, 0.5442], ["Ba", 0.1334, 0.1164, 0.4326], ["O", 0.215, 0.8048, 0.7426], ["O", 0.3487, 0.4317, 0.8056], ["Ba", 0.231, 0.5774, 0.3862], ["O", 0.3947, 0.42, 0.0286], ["Ga", 0.8398, 0.7542, 0.7005], ["Ba", 0.6558, 0.5967, 0.6308], ["O", 0.7523, 0.4822, 0.7724], ["O", 0.9472, 0.1208, 0.725], ["O", 0.8048, 0.8015, 0.0851], ["Ga", 0.3298, 0.2095, 0.2055], ["O", 0.7213, 0.7818, 0.8006], ["O", 0.7119, 0.2832, 0.2842], ["Ba", 0.4106, 0.9517, 0.203], ["Ba", 0.3575, 0.6553, 0.6725], ["Ga", 0.0075, 0.4345, 0.9713], ["O", 0.9191, 0.6257, 0.7351], ["O", 0.2496, 0.975, 0.5402], ["O", 0.4254, 0.1584, 0.6853], ["O", 0.9793, 0.1298, 0.2673], ["O", 0.6878, 0.0715, 0.1022], ["Ba", 0.8485, 0.2039, 0.1005], ["O", 0.5918, 0.2268, 0.5075], ["Ga", 0.3514, 0.4525, 0.1725], ["O", 0.2933, 0.7357, 0.493], ["Ba", 0.09, 0.2423, 0.7466], ["O", 0.6938, 0.2952, 0.9701], ["Ba", 0.8881, 0.3285, 0.4074], ["Ba", 0.1019, 0.6659, 0.1209], ["Ba", 0.4245, 0.0995, 0.4684], ["Ga", 0.5669, 0.1848, 0.6724], ["O", 0.1645, 0.3966, 0.9631], ["Ba", 0.1153, 0.0502, 0.1168], ["O", 0.024, 0.8013, 0.9747], ["O", 0.8011, 0.9441, 0.2983], ["Ga", 0.6831, 0.9908, 0.2231], ["Ba", 0.6812, 0.968, 0.9276], ["Ba", 0.7865, 0.2652, 0.7877], ["Ba", 0.6341, 0.8442, 0.4409], ["O", 0.2586, 0.6198, 0.9655], ["O", 0.7229, 0.44, 0.4859], ["O", 0.4128, 0.1326, 0.0978], ["O", 0.2201, 0.8938, 0.3134], ["O", 0.5395, 0.6367, 0.836], ["O", 0.4044, 0.5722, 0.2231], ["O", 0.7869, 0.7442, 0.5649], ["O", 0.2046, 0.2316, 0.1315], ["O", 0.9304, 0.0166, 0.025], ["O", 0.5925, 0.3294, 0.6901], ["Ba", 0.1039, 0.8146, 0.5754], ["Ba", 0.5606, 0.4348, 0.8725], ["O", 0.2031, 0.0884, 0.871], ["O", 0.3037, 0.1143, 0.3132], ["Ba", 0.0448, 0.9641, 0.8418], ["O", 0.7146, 0.684, 0.3185], ["O", 0.9563, 0.3993, 0.6228], ["O", 0.3934, 0.3296, 0.2501], ["Ga", 0.6056, 0.3744, 0.5418], ["Ga", 0.6988, 0.7465, 0.1818], ["Ga", 0.2877, 0.479, 0.9355], ["O", 0.0695, 0.7177, 0.3633], ["Ga", 0.93, 0.8753, 0.0743], ["Ga", 0.6812, 0.179, 0.3839], ["O", 0.9556, 0.3903, 0.8463], ["O", 0.8121, 0.1277, 0.4413], ["O", 0.6684, 0.0966, 0.7328], ["O", 0.994, 0.3527, 0.0982], ["O", 0.1859, 0.5178, 0.5921], ["O", 0.03, 0.8728, 0.1852], ["O", 0.4947, 0.4783, 0.5246], ["Ba", 0.5925, 0.5211, 0.3022], ["Ba", 0.3326, 0.2125, 0.9235], ["O", 0.1994, 0.4711, 0.1859], ["O", 0.6063, 0.8696, 0.2072], ["Ga", 0.5671, 0.7776, 0.7951], ["O", 0.6374, 0.6412, 0.106], ["Ba", 0.8954, 0.6353, 0.4135], ["O", 0.4423, 0.9073, 0.3999], ["Ba", 0.5737, 0.2488, 0.1302], ["Ba", 0.344, 0.3649, 0.618], ["Ga", 0.0769, 0.857, 0.3224], ["Ba", 0.7845, 0.6312, 0.9476], ["O", 0.5182, 0.7894, 0.6566], ["O", 0.0347, 0.4682, 0.4131], ["O", 0.9792, 0.5735, 0.9992], ["O", 0.9383, 0.8532, 0.7114], ["Ba", 0.3455, 0.9533, 0.7433], ["Ga", 0.8966, 0.4818, 0.7351], ["O", 0.6003, 0.073, 0.3326], ["Ga", 0.898, 0.0348, 0.3427], ["Ba", 0.0943, 0.6674, 0.8332], ["O", 0.1601, 0.2869, 0.5498]]}, "run_times": ["r²SCAN and HSE06 on the channel's crystal in our DFT code (8 atoms): 8 s on 16 vCPUs (Intel Xeon).", "melt, quench and vibrations of the glass with PET-MAD, 6 runs (99 atoms): 1,330 to 1,946 s each on 4 vCPUs (AMD EPYC).", "r²SCAN relaxation of the glass in our DFT code, 6 runs (99 atoms): 360 to 731 s each on 16 vCPUs (Intel Xeon).", "levels of the glass in our DFT code, once with HSE06 and twice with dielectric-dependent PBE0, 6 runs (99 atoms): 467 to 1,939 s each on 16 vCPUs (Intel Xeon).", "melt and quench of the insulator on the channel with PET-MAD, 10 runs (279 atoms): 958 to 2,612 s each on 16 vCPUs (AMD EPYC).", "r²SCAN relaxation of the stack in our DFT code, 10 runs (375 atoms): 363 to 871 s each on 16 vCPUs (Intel Xeon)."]}